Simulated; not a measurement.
{"step": "CH3CH(CH3)CH2CH(CH3)CH3* → CH3CH(CH3)CH2C(CH3)CH3* + H*", "face": "Ru(0001)", "about": "Part of a network of reactions for the thermal atomic layer deposition of Ru on itself. The slab was cut from the crystal at rev-vdW-DF2's lattice (a = 2.711, c = 4.276 Å), and is 6.4 Å thick, with its lowest 50% of atoms held. In rev-vdW-DF2's tests of this slab with Cl, CO and an adatom, a finer k-mesh than the energies' moved an energy of adsorption by up to 0.01 eV (0.5%), a wider cell (where the site was the same) by 0.01 eV (0.6%), and more held layers by 0.07 eV (3.3%), where the percentages are of those energies' mean size.", "method": "Plane-wave PAW DFT in our DFT code. rev-vdW-DF2 made the structures and vibrations, from starts that learned potentials proposed, and r²SCAN+rVV10, optB88-vdW and RPBE are single points on those structures. optB88-vdW is close kin to rev-vdW-DF2, so their agreement shows little, and RPBE has no dispersion, so it binds large fragments too weakly. A star marks what is adsorbed. Each fragment is alone in its cell on a clean face, where a film that grows is crowded and rough. Energies are electronic, with no zero-point energy unless they say so. The slab is Ru64, with its lowest 32 atoms held, in a cell of 1.02 nm² by 25 Å, with a dipole correction. Its k-mesh is 2×2 shifted for structures and 3×3 shifted for energies, which are extrapolated from a Gaussian smearing of 0.2 eV. Each energy had a search for lower electronic states. rev-vdW-DF2's also tested for a magnet, and the other methods have spin only where it found one. Wavenumbers are with the slab held still, so by the reduced mass the stretch of a bond to one of its atoms is too low, by up to about half where that atom is much the lighter. Reactants and products are each at their lowest found, and apart, from runs that aren't among those timed here. Free molecules and solids were relaxed in rev-vdW-DF2 too, in cells and meshes of their own, and each method has one cutoff for them and the slab. Atoms count as bonded within 1.22 times the sum of their covalent radii plus 0.1 Å, and hollows of different stacking aren't told apart.", "search": "The learned potential PET-MAD began 18 scans and 40 guesses with the bonds half made, and refined the lowest, which it also tried at 24 other places. Another learned potential climbed from 32 copies of the lowest tops. DFT tried 3 of the lowest paths, and a lower one may exist. Moves between sites and conformers are taken to be faster than the step. One calculator jumped between all these structures, which is the likely cause of any warning on its trajectory's energy.", "known_errors": ["Against 15 barriers of small molecules on Ru, Rh, Ir and NiAl, derived from measurements (three are those of functionals that match molecular beams, one of them RPBE), the mean absolute error was 0.41 eV (46% of the mean size) in rev-vdW-DF2, 0.50 (55%) in r²SCAN+rVV10, 0.35 (39%) in optB88-vdW and 0.16 (18%) in RPBE. On average rev-vdW-DF2 put the 7 from the gas 0.56 eV (77%) too low, the 5 splittings on the surface 0.29 eV (31%) too low and the 3 recombinations 0.28 eV (22%) too high. In rev-vdW-DF2, 29 differences between them of over 0.2 eV (0.87 on average) were 58% off, and 86% had the right sign. So rev-vdW-DF2 missed our pass mark (0.2 eV and 25%, with differences under 50% off and 85% right in sign). RPBE met it. Trends between faces are barely tested. No measured case had a halogen, a precursor or a large ligand, or was on Mo or a silicide.", "A random 162 steps were searched again on PET-MAD alone, about three times as hard and from another seed. In rev-vdW-DF2 its top was over 0.1 eV lower (about 14% of a typical barrier) in 24, and that much higher in 11. Only 10 of the lower ones were converged saddles that lead to the products, and those were at most 0.5 eV lower.", "As a test of the program alone, VASP made r²SCAN+rVV10 single points on the same structures for 1099 steps of smaller fragments without spin. Its barriers differed from our DFT code's by a mean 0.004 eV (0.6% of their mean size), and by at most 0.03."], "outcome": "The top is a saddle that was converged on DFT's forces, with a negative curvature along its mode. DFT relaxations from its two sides gave the structures before and after it. Those could stop at 0.05 eV/Å, so either may be a shelf and no true minimum.", "top_above_the_reactants_eV": {"rev-vdW-DF2": 0.82, "r²SCAN+rVV10": 0.77, "optB88-vdW": 0.95, "RPBE": 1.28, "range": "0.51 eV, 53% of their mean size (0.18 eV without RPBE)"}, "top_above_the_free_molecule_eV": {"rev-vdW-DF2": 0.06, "r²SCAN+rVV10": -0.2, "optB88-vdW": 0.06, "RPBE": 1.84, "range": "2.04 eV, 378% of their mean size (0.26 eV without RPBE)", "signs": "differ"}, "reaction_energy_eV": {"rev-vdW-DF2": 0.07, "r²SCAN+rVV10": -0.08, "optB88-vdW": 0.23, "RPBE": 0.68, "range": "0.76 eV, 287% of their mean size (0.31 eV without RPBE)", "signs": "differ"}, "rates": {"about": "By transition-state theory, at kT/h over the highest in free energy of the top and the two sides, with no tunnelling, diffusion or count of equivalent paths. Where two fragments meet, a constant is per site, and is to be multiplied by both coverages. The adsorbate's atoms vibrate harmonically on a rigid slab, with imaginary modes and those under 50 cm⁻¹ raised to that, which understates the entropy of what is loosely bound.", "°C": [200, 300, 400], "forward": {"rev-vdW-DF2_zero_point_change_to_the_top_eV": -0.17, "rev-vdW-DF2_prefactor_over_the_top_at_300_°C_per_s": "1.2e+12", "log10_rate_constant_per_s": {"rev-vdW-DF2": [5.1, 6.4, 7.3], "r²SCAN+rVV10": [5.6, 6.8, 7.6], "optB88-vdW": [3.7, 5.2, 6.3], "RPBE": [0.2, 2.3, 3.8], "range": [5.4, 4.5, 3.8], "range_without_RPBE": [1.9, 1.6, 1.3]}}, "backward": {"rev-vdW-DF2_zero_point_change_to_the_top_eV": 0.02, "rev-vdW-DF2_prefactor_over_the_top_at_300_°C_per_s": "1.9e+13", "log10_rate_constant_per_s": {"rev-vdW-DF2": [5.0, 6.5, 7.6], "r²SCAN+rVV10": [4.0, 5.7, 6.9], "optB88-vdW": [5.3, 6.8, 7.8], "RPBE": [6.7, 7.9, 8.7], "range": [2.7, 2.2, 1.8], "range_without_RPBE": [1.3, 1.1, 0.9]}}, "from_the_gas": {"about": "Of an ideal gas that is trapped at every collision, and then either leaves or takes this step, on 15 sites a nm².", "collisions_per_site_and_s_at_10_Pa": [8100.0, 7300.0, 6800.0], "log10_chance_per_collision": {"rev-vdW-DF2": [-3.2, -3.3, -3.3], "r²SCAN+rVV10": [-0.5, -1.0, -1.4], "optB88-vdW": [-3.1, -3.3, -3.3], "RPBE": [-22.1, -18.9, -16.6], "range": [21.6, 17.9, 15.2], "range_without_RPBE": [2.7, 2.3, 1.9]}}}, "in_rev-vdW-DF2": {"apart": {"CH3CH(CH3)CH2CH(CH3)CH3*": "no bond to the slab", "CH3CH(CH3)CH2C(CH3)CH3*": "C to 1 Ru; H to 1 Ru", "H*": "H to 3 Ru"}, "along_the_path": {"before": {"eV_against_the_top_on_the_structures_mesh": -0.83, "parting_C14–H15_Å": 1.14, "bonded": "no bond to the slab"}, "top": {"eV_against_the_top_on_the_structures_mesh": 0.0, "parting_C14–H15_Å": 1.59, "bonded": "C to 1 Ru; H to 1 Ru"}, "after": {"eV_against_the_top_on_the_structures_mesh": -0.55, "parting_C14–H15_Å": 2.48, "bonded": "H to 1 Ru; C to 1 Ru; H to 3 Ru"}}, "at_the_top": {"bonds_to_the_slab_Å": {"C14–Ru(s)": [2.42], "H15–Ru(s)": [1.67]}, "own_bonds_Å": {"C1–C5": 1.53, "C5–C7": 1.53, "C5–C11": 1.54, "C11–C14": 1.55, "C14–C16": 1.52, "C14–C20": 1.52}, "bader_charge_e": -0.13, "bader_charges_e": {"C1": 0.01, "C5": 0.06, "C7": 0.02, "C11": 0.03, "C14": -0.09, "C16": 0.01, "C20": 0.01}, "work_function_eV": {"clean": 5.3, "with_it": 4.27}, "d_band_centre_of_the_bonded_atoms_when_clean_eV": -1.46, "largest_move_of_a_slab_atom_Å": 0.09, "wavenumbers_cm-1": "904i 40 50 68 86 92 145 167 196 211 233 272 300 312 314 398 410 428 445 477 498 777 824 841 874 903 913 939 949 966 1019 1063 1080 1126 1137 1151 1200 1212 1254 1307 1325 1344 1346 1363 1374 1392 1404 1416 1421 1426 1429 1443 1452 1831 2531 2772 2831 2844 2867 2871 2894 2906 2924 2935 2937 2969 2991 2996 3037", "structure_Å": "C1 0.00 0.00 3.47; H2 0.65 0.64 2.85; H3 0.20 0.23 4.53; H4 0.28 -1.05 3.28; C5 -1.47 0.24 3.15; H6 -1.62 0.02 2.05; C7 -2.35 -0.77 3.90; H8 -3.42 -0.67 3.67; H9 -2.22 -0.64 4.99; H10 -2.04 -1.79 3.64; C11 -1.84 1.72 3.38; H12 -2.16 1.84 4.43; H13 -0.93 2.33 3.26; C14 -2.95 2.36 2.51; H15 -1.84 2.39 1.38; C16 -3.07 3.83 2.91; H17 -2.15 4.40 2.70; H18 -3.26 3.90 4.00; H19 -3.92 4.34 2.41; C20 -4.29 1.66 2.72; H21 -4.52 1.60 3.80; H22 -4.33 0.63 2.32; H23 -5.13 2.24 2.27; Ru(s) -2.90 2.34 0.09"}}, "notes": ["In RPBE the reactant lies above the free molecule at this structure, so that method's rates here mean little.", "No barrier was sought between the gas and its adsorbed state."], "run_times": ["a search for a fragment's poses with the learned potential PET-MAD (87 atoms): 278 s on 16 vCPUs (AMD EPYC).", "a search for a step's saddles with the learned potential PET-MAD (87 atoms): 1,165 s on 16 vCPUs (AMD EPYC).", "rev-vdW-DF2 search for a saddle and its ends in our DFT code, with the learned potential PET-MAD choosing the steps (87 atoms): 710 s on 16 vCPUs (AMD EPYC).", "rev-vdW-DF2 relaxation of a slab in our DFT code (64 atoms): 29 s on 16 vCPUs (AMD EPYC).", "rev-vdW-DF2 single point on a slab in our DFT code, with a search for lower electronic states, 3 runs (64 to 87 atoms): 18 to 319 s each on 16 vCPUs (AMD EPYC).", "r²SCAN+rVV10 single point on a slab in our DFT code, with a search for lower electronic states, 2 runs (64 to 87 atoms): 115 to 127 s each on 16 vCPUs (AMD EPYC).", "optB88-vdW single point on a slab in our DFT code, with a search for lower electronic states, 2 runs (64 to 87 atoms): 35 to 53 s each on 16 vCPUs (AMD EPYC).", "RPBE single point on a slab in our DFT code, with a search for lower electronic states, 2 runs (64 to 87 atoms): 31 to 39 s each on 16 vCPUs (AMD EPYC).", "searches for saddles and their ends with a learned potential, and not DFT (87 atoms): 17 s on one shared H100.", "rev-vdW-DF2 force constants of an adsorbate by finite differences in our DFT code, 4 runs (87 atoms): 450 to 607 s each on 16 vCPUs (AMD EPYC)."]}